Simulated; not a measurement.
{"title": "A matched pair for the selective deposition of HfO₂: HfCp₂Me₂, with no inhibitor, on Cu(111) and on HfO₂", "precursor": "HfCp₂Me₂ [bis(cyclopentadienyl)dimethylhafnium]", "series": ["Selective deposition: each precursor, with no inhibitor, on two surfaces. The first is bare Cu(111), and the second is amorphous HfO₂ with 6.7 OH per nm²", "Selective deposition: HfCp₂Me₂ [bis(cyclopentadienyl)dimethylhafnium], with no inhibitor, on two surfaces. The first is bare Cu(111), and the second is each member in turn"], "method": "Plane-wave PAW DFT, on periodic slabs. Learned potentials quenched any glass and proposed the poses and paths, and r²SCAN+rVV10 refined the lowest, so it gives the structures, bond lengths and charges. The other functionals' energies are single points on those structures, with hybrids only where the slab has a gap. A lower pose or path may exist, and only a few sorts of first reaction were searched.", "known_errors": "Such calculations failed our test of whether they predict a measured selectivity. A kinetic rule, which we fixed beforehand, turned their energies into a call of growth on one surface, on the other, or with no selectivity. It was right for 22 of 50 published cases (44%), where always saying “no selectivity” is right for 25. Of the 25 selective cases it got 6 and had 3 backwards, and it called 9 of the other 25 selective. Where all the functionals agreed it was right for 19 of 38. On 24 further cases it got 11, as does that same guess. This tests the slabs, the energies and that rule together, and says nothing of any one energy's accuracy. The simpler comparisons of rates that are given here weren't tested themselves, and neither they nor the methods' agreement should be read as a forecast of whether or where a film grows. Each surface is one small, ideal patch, which is taken to stay as it is. A rate is that of the most reactive site that was found, however scarce, so a face with few such sites can seem as reactive as one with many. Steps, grain boundaries, dirt, later reactions, the precursor's decomposition in the gas and the growth of nuclei are left out, so a ratio of first steps' rates isn't a film's selectivity. This method's transition states missed our check against measurements: r²SCAN+rVV10 put 18 of 19, mostly of small molecules on silicon and metals, lower against the gas than experiments do, and was off by 0.38 eV on average (76% of their mean size, or 3.7 decades in a rate at 250 °C), and rev-vdW-DF2 by 0.30 eV (59%). A second check judged r²SCAN+rVV10's mean errors by pass marks that we fixed beforehand. Its measurements are mostly of small molecules, and its desorptions mostly of weakly bound ones, near 200 K. The 55 free-energy barriers to desorption from metals were 22% off, mostly too high, which passes, but is no better than guessing one value for all (rev-vdW-DF2 was 30% off, mostly too low, and misses). Without Au and Ag r²SCAN+rVV10's error is 32%, which would miss. The 31 on bare oxides and graphite were 18% off, which passes (rev-vdW-DF2 was 29% off, and misses). The 20 prefactors of desorption were 1.5 decades off, mostly too high, which only just passes, but is no better than guessing one value for all. The 16 free-energy barriers to a first reaction on metals were 26% off, mostly too low, which misses (rev-vdW-DF2 was 26% off, mostly too low, and misses). The 14 free-energy barriers to a layer's decomposition on metals were 51% off, mostly too high, which misses, and is no better than guessing one value for all (rev-vdW-DF2 was 50% off, and misses). The worst was four times too high, in a perfect layer that left its fragments no free site, and 3 more layers gave no value. The 10 chances that a precursor reacts at a collision were 4.2 decades off, too high in 8, which misses, and is no better than guessing one value for all (rev-vdW-DF2 was 4.0 decades off, too high in 8, and misses). About half of those references are our estimates from the dose that saturates a face, whereas the calculation is for its best site. The 12 chances that H₂ or CH₄ reacts at a collision with a metal were 1.6 decades off, too high in 12, which passes (rev-vdW-DF2 was 1.0 decades off, too high in 10, and passes). The 43 full layers' densities were 27% off, which misses. On metals the outcome was right for 42 of 43 molecules that react on heating, and 18 of 27 that leave whole, which misses. Another 5 of its slowest cases hadn't ended. No rate was checked for a precursor of Mo, Ru or Hf, on a native oxide, or for any precursor on a layer.", "definitions": "Energies are electronic ones, in eV, with no zero-point term. A binding energy, a top and a reaction energy count from the surface and the molecule apart, and are negative where they lie lower. A reaction's top is its highest saddle, or what stands in for one, and its products may lie higher still. Its barrier is that top above the whole molecule's bound state, as it's given. No barrier was searched between that state and the gas or a path's start, so the desorption barrier is taken as the binding's size. A reaction's values are those of the site where its path was followed, and its product may lie lower at another. A table of the fastest reaction's rates takes each method's own fastest at each temperature. A star marks what is bound to the surface, and ·H a molecule or ligand that has taken up a hydrogen.", "rates": {"about": "Rates are by transition-state theory, from each named method's energies on r²SCAN+rVV10's structures, with a value for each temperature. The spread is the range of the methods' logarithms. rev-vdW-DF2 and optB88-vdW are close kin, so their agreement shows little. Gases are ideal, with their translation, rigid rotation, symmetry number and spin. Calculated vibrations are r²SCAN+rVV10's harmonic ones, of the whole molecule and of the surface's light atoms that it engages. A small imaginary one counts as real, and any under 50 cm⁻¹ is raised to that. Estimated vibrations come from a rule of ours, which turns a gas's rigid motions into soft vibrations and is fitted to calculated ones, so their prefactors are only typical ones. On 919 calculated states, most of them outside that fit, it misses the free energy's thermal part by 12% on average (about 13-fold in a rate at 280 °C), and by far more with bulky ligands, so it's shifted to match a like calculated state where there is one. Every site is taken to cover 0.2 nm², to match the calculated one, to ignore its neighbours and to trap each molecule that strikes it while it's empty. Desorption follows from that by detailed balance. “At once” marks a constant over kT/h, about 10¹³ s⁻¹, where this theory fails and no spread is given. A reaction's rate is how fast an unreacted site is converted for good, if that were its only reaction. A product can fall back until its by-product leaves, or until a further step uses it up, which is assumed to take a second. Only the time that a site spends unreacted is counted, so a rate can exceed that step's. An H atom that splits off an arriving molecule on a metal is assumed not to return. The rate includes the wait for a molecule, so it can't exceed the collisions, and methods that all reach that limit may still differ on the barrier. Tunnelling, other conformers and a weakly bound molecule's free gliding are left out, so the spread isn't the whole error. These are single steps on an ideal face, and not rates of growth.", "celsius": [150, 250, 350], "pressures_Pa": {"precursor": 10}}, "surfaces": {"Cu(111)": {"is": "bare Cu(111)", "work_function_eV": {"r²SCAN+rVV10": 4.93}}, "HfO₂": {"is": "amorphous HfO₂ with 6.7 OH per nm²", "note": "This is one patch of 1.2 nm² of one glass, whose sites differ from each other and from other patches'.", "slab's_band_edges_from_the_vacuum_eV": {"r²SCAN+rVV10": {"highest_filled": -5.69, "lowest_empty": -1.4}, "HSE06-D3(BJ)": {"highest_filled": -6.39, "lowest_empty": -1.07}}}}, "precursor_on_the_clean_surfaces": {"Cu(111)": {"cell": "0.88 nm², 64 atoms before the gas, 4×4 k-points and 510 eV", "whole_molecule": {"shortest_distances_Å": {"its H to the face's Cu": 1.99}, "bader_charge_of_the_bound_molecule_e": 0.03, "binding_energy_eV": {"r²SCAN+rVV10": -0.93, "rev-vdW-DF2": -0.69, "optB88-vdW": -0.87, "spread": "0.24 eV (26%)"}, "vibrations": "calculated", "desorption": {"log10_prefactor_per_second_at_250_C": 17.3, "log10_rate_constant_per_second": {"r²SCAN+rVV10": [7.1, 9.0, 10.4], "rev-vdW-DF2": [9.9, 11.3, 12.3], "optB88-vdW": [7.8, 9.7, 10.9], "spread": [2.8, 2.3, 1.9]}}}, "fastest_reaction_by_r²SCAN+rVV10_at_250_C": {"equation": "HfCp₂Me₂ → C₁₂H₁₅Hf* + H*, by C–H scission", "doubts": ["Some of these results are doubtful; see the notes after them."], "sort": "scission of one of its C–H bonds", "lengths_at_its_top_Å": {"C–H, parting": 1.7}, "bader_charge_of_the_gas's_atoms_at_its_end_e": -0.74, "barrier_eV": {"r²SCAN+rVV10": 1.18, "rev-vdW-DF2": 1.3, "optB88-vdW": 1.38, "spread": "0.20 eV (17%)"}, "reaction_energy_eV": {"r²SCAN+rVV10": -0.82, "rev-vdW-DF2": -0.26, "optB88-vdW": -0.34, "spread": "0.56 eV (68%)"}, "vibrations": "calculated", "log10_prefactor_per_second_at_250_C": 12.9, "notes_on_the_results": {"doubts": ["By r²SCAN+rVV10 at 250 °C its H could return within a second, so its rate holds only if that H is carried off.", "Its reaction energy is that of a lower form of the product, to which no way was calculated."]}}, "log10_rate_of_the_fastest_reaction_per_site_per_second": {"r²SCAN+rVV10": [-2.2, -1.9, -1.6], "rev-vdW-DF2": [-6.4, -5.3, -4.5], "optB88-vdW": [-5.3, -4.4, -3.8], "spread": [4.2, 3.4, 2.9]}, "other_reactions": [{"equation": "HfCp₂Me₂ → HfC₁₁H₁₃* + CH₃*", "doubts": ["Some of these results are doubtful; see the notes after them."], "r²SCAN+rVV10": {"reaction_energy_eV": -0.92}, "notes_on_the_results": {"doubts": ["Its top is a constrained structure, and no saddle.", "At 250 °C its product mostly falls back.", "On its path the molecule comes near its periodic image, so the values include that contact."]}}, {"equation": "HfCp₂Me₂ → Hf(C₅H₅)₂Me* + Me*", "doubts": ["Its top is the highest structure on the lowest way through all that DFT's search calculated, and may be no true saddle.", "Some of these results are doubtful; see the notes after them."], "r²SCAN+rVV10": {"reaction_energy_eV": -0.95}, "notes_on_the_results": {"doubts": ["At 250 °C its product mostly falls back.", "Its top has no imaginary vibration among the atoms that were moved, so it's very flat, or needs more of the face to move."]}}, {"equation": "HfCp₂Me₂ → Hf(C₅H₅)Me₂* + C₅H₅*", "doubts": ["Some of these results are doubtful; see the notes after them."], "r²SCAN+rVV10": {"reaction_energy_eV": -0.96}, "notes_on_the_results": {"doubts": ["At 250 °C its product mostly falls back.", "On its path the molecule comes near its periodic image, so the values include that contact."]}}]}}, "comparison": {"about": "These are calculated steps on ideal slabs, and no forecast of whether or where a film grows, even where the methods agree. A rule that we built on such steps called 22 of 50 published cases of selective deposition rightly (44%), where always saying “no selectivity” gets 25. What follows comes from the same states as the rates above. The precursor's uptake is how often an empty site gains it for at least a second. Where the bound molecule stays that long, every collision is assumed to count, less any that a calculated saddle before that state turns back. Otherwise it's the collisions times the chance of its likeliest reaction that leaves its central atom there. It has a range where a product can fall back or carry that atom off, or where the whole molecule, if it ignored its neighbours, would fill most sites but leaves within a second, as the further step that uses that state up takes a second or no time. Where r²SCAN+rVV10 has a by-product leave within that second, its calculated exit is the further step, and gives no range.", "log10_of_the_precursor's_uptake_on_Cu(111)_over_that_on_HfO₂": {"r²SCAN+rVV10": ["-4.5 to -0.5", "-3.2 to -0.3", "-2.4 to -0.1"], "rev-vdW-DF2": ["-6.7 to -3.0", "-5.1 to -2.3", "-3.9 to -1.8"], "optB88-vdW": ["-9.4 to -4.0", "-6.0 to -3.1", "-4.7 to -2.5"], "spread": [4.9, 2.8, 2.4]}, "at_250_C": "By r²SCAN+rVV10, on Cu(111) the precursor is taken up by reacting (HfCp₂Me₂ → C₁₂H₁₅Hf* + H*, by C–H scission), at about 10^-2 s⁻¹, or at very roughly 10^1 s⁻¹ if the product of another path (HfCp₂Me₂ → Hf(C₅H₅)₂Me* + Me*), which can fall back, is used up at once. On Cu(111) that holds only if the H that it loses doesn't return, which is unlikely unless it reacts further, as the step is uphill in free energy even with that H gone as H₂. On HfO₂ the precursor is taken up by reacting (O–H* + HfCp₂Me₂ → O–Hf(C₅H₅)₂Me* + CH₄), at about 10^1 s⁻¹. Its calculated uptake is left undecided between the two by r²SCAN+rVV10, but at least tenfold faster on HfO₂ by rev-vdW-DF2 and optB88-vdW."}, "run_times": {"about": "Measured hours of all the calculations that this pair draws on, most of which other records share. A card is a GPU.", "programs": ["dft", "dft", "PET-MAD-S 1.6.0", "dft-python", "simple-dftd3 1.7"], "r²SCAN+rVV10": {"core_hours": 1357.54, "card_hours": 0.21}, "rev-vdW-DF2": {"core_hours": 71.28}, "optB88-vdW": {"core_hours": 73.25}, "HSE06-D3(BJ)": {"core_hours": 0.18, "card_hours": 0.1}, "ωB97M-V": {"core_hours": 0.51, "card_hours": 0.23}, "searches, and other runs": {"core_hours": 331.31, "card_hours": 0.14}}}